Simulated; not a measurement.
{"property": "capture of carriers at a defect's level", "host": "diamond", "formula": "C", "space_group": "Fd-3m", "defect": "N on a site of C next to O on a site of C", "symbol": "N_C–O_C", "level": "(0/-1)", "series": ["Capture at the levels of N_C–O_C in diamond", "Capture at the (0/-1) level of N_C in diamond, alone and with a neighbouring defect", "Capture at the (0/-1) level of O_C in diamond, alone and with a neighbouring defect"], "method": "Every value is calculated by DFT, and not measured, in our plane-wave PAW DFT code. Each is under its method's name: the screened hybrid HSE06; DD-r²SCAN, which is r²SCAN with a share of 1/ε∞ = 0.173 of unscreened exact exchange; the middle-range hybrid HISS; or plain r²SCAN, whose gap is too narrow. The cell has 216 sites, on r²SCAN's lattice, with a shifted 2×2×2 k-mesh and smooth cutoffs centred on 510 eV (HSE06 and HISS) and 540 eV (DD-r²SCAN and r²SCAN). Each charge's start came from a search of many sites, shapes and spins in r²SCAN and HSE06, on an earlier build. HSE06 relaxed those starts. To find two states that a downhill path joins, one charge's structure is then given the other charge and relaxed. Each method relaxed both states at those spins, and followed each along the line through the minima, with closed shells kept unpolarised. Lower electronic states were searched for at both minima's structures, and not at the other points. The points take a looser SCF tolerance than the default, which moved a test's energy by under 0.2 meV. Where the carrier leaves its orbital on the defect, the difference of the two curves is extended as a straight line. Levels have Kumagai and Oba's correction (Phys. Rev. B 89, 195205), and count from that method's own band edges. Cross-sections follow Alkauskas, Yan and Van de Walle (Phys. Rev. B 90, 075202), on each method's anharmonic curves. All take HSE06's electron–phonon coupling with the bands within 26 meV of the edge, uncorrected for the cell's charge, and a point charge's Sommerfeld factor at HSE06's harmonic mean mass. That analysis is by our own code. There is no spin–orbit coupling, dispersion term, vibrational entropy or narrowing of the gap by vibrations.", "lab_check": {"result": "This kind missed most of the marks that were set before it was compared with measurements. Only its levels passed. The figures are HSE06's, mostly for Si, Ge and GaN, and no gate oxide or silicon nitride was checked.", "levels": "Passed in HSE06 and DD-r²SCAN, and missed in the other two. 55 of 57 were found, and missed by 0.13 eV on average (10% of the gap), and by up to 0.67. DD-r²SCAN's missed by 0.13, HISS's by 0.18 and r²SCAN's by 0.28. Differences within a host missed by 0.14 eV, which is 90% of their mean size, though those over 0.2 eV had the right sign in 93% of pairs. The only three in oxides (Ga₂O₃ and ZnO) were all about 0.4 eV too shallow (34 to 71% of their depth). HSE06's gaps of GaN and AlN are 8% too narrow, and the other hybrids' 5 to 16% too wide. Oxides' gaps may be further off.", "relaxation_energies": "Missed. 20 were too large by 0.17 eV on average (53% of the measured mean), as an offset and not a factor, and the other hybrids' were larger still. In GaN about 0.07 eV of that comes from how the measured ones are defined. Changes within a host were good to 28%, and those over 0.1 eV had the right sign in 96% of pairs. Ten phonon energies were 37% too low, largely as they leave out the ions beyond the cell.", "light": "Missed. All 16 energies were too low, by 0.45 eV on average (17%; DD-r²SCAN's missed by 12% and HISS's by 11%) and by up to 1.3 in ZnO, though changes over 0.2 eV within a host all had the right sign. Ten widths in GaN were within 11% on average, but their order was unreliable.", "cross_sections": "Missed badly. 30 of 44 got a value. The 16 that release under three times their relaxation energy were off by a median factor of 10, and by up to 10⁵. The other 14 were off by a median factor of about 6,000, and by up to 10¹⁰ or more, nearly all too low, as were all 7 at attractive centres.", "barriers": "Missed. The cross-sections' own had a value for only 11, which missed by 0.02 eV on average, or as much as their size. Of the 16 classical barriers on the curves, 8 were under 0.1 eV, and the rest were 0.12 to 2.3 eV. So a high barrier or a small cross-section here doesn't show that the real capture is slow."}, "known_error": "A random sample, of 69 levels of 25 defects, was repeated in HSE06 in a cell about twice as large, at one k-point. In gaps over 2 eV the levels moved by 0.3% of the gap on average, the relaxation energies by 1.5% of their mean and the barriers by 5% of theirs. In narrower gaps those were 1.3%, 7% and 27%, the last mostly in a few cases. Cross-sections typically moved under twofold, but at worst by over 10⁵ (in Ge). By the later, fuller set of those repeats, about one in nine distances between the minima, and one in seven Huang–Rhys factors, moved by 10% or more. Searching 26 crossings in all coordinates changed their barriers by about 20% of their mean, and lowered 5 by over 0.1 eV. In a small cell, VASP's HSE06 repeated 172 sums of the two relaxation energies to 0.3% of their mean in the wider gaps, and to 0.5% in the narrower. In one more it ended in another electronic state, and was 55% higher. A barrier that rests on an extended curve is rough. Searching 61 defects again, with three times the random moves, found a lower state at 7 of their 183 stable charges (4%).", "definitions": "Q is the mass-weighted distance along the straight line from the higher charge's minimum (x = 0) to the lower's (x = 1). A charge's relaxation energy is its energy at the other's structure above its own minimum. Its phonon energy is from the cell's curvature along Q about that minimum, and its Huang–Rhys factor counts the phonons in its relaxation. A barrier on the curves is the least classical energy at which the two states meet, with the carrier at its band's edge. Tunnelling or a crossing off the line can make a real activation energy far lower, and a repulsive centre's field adds to it. Marcus's is (released − λ)²/4λ, for the mean relaxation energy λ, where the two are within twofold. A capture is inverted if it releases more than the final charge's relaxation energy. Light's energies are vertical ones, between the level and that band's edge. They're given where they lie in the gap and both charges keep the carrier on the defect, and don't show that it glows. A width is at half height, for a Gaussian. It takes one vibration along the line for all those in the cell, and so is narrower than they would give wherever soft and stiff ones both take part. A cross-section is for direct capture by many phonons alone, into one final structure, and is the coefficient over √(3kT/m), with the density-of-states mass. It leaves out capture through excited or hydrogen-like states, other vibrations, Auger capture and light, so a real one can be far larger. The carrier is taken to be in its band, though many oxides trap holes by themselves. A host's atom between the sites, with an empty site beside it, has sometimes just swung aside by about 1 Å, with its bonds whole. A small v is a vacancy.", "notes_with_values_in_HSE06_unless_they_name_another_method": ["Some of these results are doubtful; see the notes after them."], "band_gap_eV": {"HSE06": 5.3, "DD-r²SCAN": 5.59, "HISS": 6.02, "r²SCAN": 4.36}, "level_above_valence_band_eV": {"HSE06": 4.33, "DD-r²SCAN": 4.55, "HISS": 4.87, "r²SCAN": 3.78}, "distance_between_the_minima_u½Å": {"HSE06": 0.74, "DD-r²SCAN": 0.75, "HISS": 0.8, "r²SCAN": 0.66}, "longest_move_of_an_atom_Å": {"HSE06": 0.17, "DD-r²SCAN": 0.17, "HISS": 0.18, "r²SCAN": 0.15}, "states": [{"charge": 0, "net_spin_μB": 1, "structure_in_HSE06": "One O lies 0.40 Å from a 4-fold site of C, with 2 C at 1.39 Å. One N lies 0.30 Å from a 4-fold site of C, with 3 C at 1.44 to 1.46 Å. Those two atoms are 2.15 Å apart.", "relaxation_energy_eV": {"HSE06": 0.27, "DD-r²SCAN": 0.28, "HISS": 0.31, "r²SCAN": 0.22}, "phonon_energy_meV": {"HSE06": 65, "DD-r²SCAN": 66, "HISS": 66, "r²SCAN": 66}, "Huang_Rhys_factor": {"HSE06": 4.1, "DD-r²SCAN": 4.2, "HISS": 4.7, "r²SCAN": 3.4}}, {"charge": -1, "net_spin_μB": 0, "structure_in_HSE06": "One O lies 0.47 Å from a 4-fold site of C, with 2 C at 1.36 Å. One N lies 0.32 Å from a 4-fold site of C, with 3 C at 1.44 to 1.46 Å. Those two atoms are 2.12 Å apart.", "relaxation_energy_eV": {"HSE06": 0.23, "DD-r²SCAN": 0.24, "HISS": 0.29, "r²SCAN": 0.19}, "phonon_energy_meV": {"HSE06": 60, "DD-r²SCAN": 61, "HISS": 60, "r²SCAN": 61}, "Huang_Rhys_factor": {"HSE06": 3.9, "DD-r²SCAN": 4.0, "HISS": 4.7, "r²SCAN": 3.1}}], "electron_capture": {"reaction": "N_C–O_C(0) + e⁻ → N_C–O_C(-1)", "centre": "neutral", "energy_released_eV": {"HSE06": 0.97, "DD-r²SCAN": 1.04, "HISS": 1.15, "r²SCAN": 0.58}, "barrier_rests_on_an_extended_curve_in": "HISS", "barrier_on_the_curves_eV": {"HSE06": "not found, as the level stops moving", "DD-r²SCAN": "not found, as the level stops moving", "HISS": "0.8 to over 2.5, by where the extension begins", "r²SCAN": "not found, as the level stops moving"}, "Marcus's_barrier_eV": {"HSE06": 0.52, "DD-r²SCAN": 0.59, "HISS": 0.6, "r²SCAN": 0.17}, "emitted_light_eV": {"HSE06": 0.73, "DD-r²SCAN": 0.8, "HISS": 0.86, "r²SCAN": 0.39}, "its_width_at_0_K_eV": {"HSE06": 0.26, "DD-r²SCAN": 0.27, "HISS": 0.3, "r²SCAN": 0.23}, "absorbed_light_that_frees_the_carrier_eV": {"HSE06": 1.23, "DD-r²SCAN": 1.32, "HISS": 1.46, "r²SCAN": 0.8}, "no_cross_section": "The curves give none."}, "hole_capture": {"reaction": "N_C–O_C(-1) + h⁺ → N_C–O_C(0)", "centre": "attractive", "energy_released_eV": {"HSE06": 4.33, "DD-r²SCAN": 4.55, "HISS": 4.87, "r²SCAN": 3.78}, "barrier_on_the_curves_eV": {"HSE06": "over 2.5", "DD-r²SCAN": "over 2.5", "HISS": "over 2.5", "r²SCAN": "over 2.5"}, "Marcus's_barrier_eV": {"HSE06": "over 2.5", "DD-r²SCAN": "over 2.5", "HISS": "over 2.5", "r²SCAN": "over 2.5"}, "emitted_light_eV": {"HSE06": 4.06, "DD-r²SCAN": 4.27, "HISS": 4.56, "r²SCAN": 3.56}, "its_width_at_0_K_eV": {"HSE06": 0.31, "DD-r²SCAN": 0.32, "HISS": 0.33, "r²SCAN": 0.29}, "absorbed_light_that_frees_the_carrier_eV": {"HSE06": 4.56, "DD-r²SCAN": 4.79, "HISS": 5.16, "r²SCAN": 3.97}, "doubts_on_the_cross_section": "In HSE06 the capture releases over three times its relaxation energy, where one vibration gives far too little, and other routes usually take over. An attractive centre often captures much faster through its hydrogen-like states.", "direct_multiphonon_cross_section_at_300_K_cm²": {"HSE06": "under 1e-24", "DD-r²SCAN": "under 1e-24", "HISS": "under 1e-24", "r²SCAN": "under 1e-24"}, "in_HSE06": {"coupling_eV_per_u½Å": 0.075, "coupling_taken_at": "N_C–O_C(0)", "Sommerfeld_factor_at_300_K": 16.0}}, "agreement_between_methods": {"the_level_lies": {"in the gap's upper half": "HSE06, DD-r²SCAN, HISS and r²SCAN"}, "the_electron's_capture_is": {"inverted": "HSE06, DD-r²SCAN, HISS and r²SCAN"}, "the_hole's_capture_is": {"inverted": "HSE06, DD-r²SCAN, HISS and r²SCAN"}, "range_of_λ_among_the_hybrids_as_percent_of_its_mean": 19}, "atoms_in_HSE06": {"orbital_that_takes_the_carrier": "By Löwdin's projections at x = 0.5 and one k-point, which can make like atoms differ, it has 60% on C6 (mostly p) and 8% on O1 (mostly p), and 7% on the half of the atoms that is furthest from the defect.", "bonds_and_near_distances_that_change_most_Å_from_0_to_-1": ["C1–O1 1.389 → 1.360", "C2–O1 1.389 → 1.360", "C6–C9 1.472 → 1.450", "C6–C10 1.472 → 1.450", "C6–C8 1.486 → 1.469", "C11–C7 1.531 → 1.519"], "columns": "atom | place at x = 0, in Å from the defect's middle | move to x = 1, in Å | moments at x = 0 and 1, in μB", "nearest_atoms": ["O1 | 0.73 0.56 0.56 | 0.07 -0.11 -0.11 | 0.11 0.00", "N1 | -0.73 -0.56 -0.56 | -0.02 -0.01 -0.01 | 0.01 0.00", "C1 | 1.35 -0.37 1.39 | 0.02 -0.01 -0.02 | 0.01 0.00", "C2 | 1.35 1.39 -0.37 | 0.02 -0.02 -0.01 | 0.01 0.00", "C3 | -1.47 0.44 -1.30 | 0.00 0.00 0.01 | 0.00 0.00", "C4 | -1.47 -1.30 0.44 | 0.00 0.01 0.00 | 0.00 0.00", "C5 | 0.28 -1.30 -1.30 | 0.00 0.01 0.01 | 0.00 0.00", "C6 | -0.71 1.55 1.55 | 0.00 -0.01 -0.01 | 0.51 0.00", "C7 | 2.16 -1.29 0.49 | 0.02 -0.01 0.01 | 0.00 0.00", "C8 | 0.33 2.30 2.30 | -0.02 -0.01 -0.01 | 0.03 0.00", "C9 | -1.46 2.29 0.52 | 0.00 0.00 0.02 | 0.04 0.00", "C10 | -1.46 0.52 2.29 | 0.00 0.02 0.00 | 0.04 0.00", "C11 | 3.03 -2.18 1.39 | 0.01 -0.01 0.00 | 0.00 0.00"]}, "curves_in_HSE06": {"columns": "x | Q in u½Å | the cell's energy in eV above its own minimum, of N_C–O_C(0) | of N_C–O_C(-1). Brackets mark a point that the curve leaves out, as one charge's electrons are changing their state there or before it, and a dash one that wasn't obtained.", "points": ["-3.06 | -2.28 | 2.484 | (3.054)", "-2.17 | -1.61 | 1.369 | 2.045", "-1.42 | -1.06 | 0.604 | 1.284", "-0.71 | -0.53 | 0.148 | 0.669", "0.00 | 0.00 | 0.000 | 0.233", "0.25 | 0.19 | 0.017 | 0.132", "0.50 | 0.37 | 0.068 | 0.059", "0.75 | 0.56 | 0.152 | 0.015", "1.00 | 0.74 | 0.266 | 0.000", "1.77 | 1.32 | 0.800 | 0.141", "2.59 | 1.93 | 1.653 | 0.609", "3.39 | 2.52 | 2.796 | 1.423", "4.17 | 3.10 | 4.276 | 2.633"]}, "host_crystal": {"primitive_cell_Å": ["0.0000 1.7799 -1.7799", "-1.7799 -1.7799 0.0000", "0.0000 1.7799 1.7799"], "supercell_matrix": [[-3, 0, 3], [-3, 0, -3], [-3, -6, -3]], "nearest_image_Å": 10.7, "means_over_directions_in_r²SCAN": {"optical_permittivity": 5.78, "static_permittivity": 5.78}, "masses_of_one_band_and_valley_in_HSE06": {"electron": {"density_of_states": 0.48, "harmonic_mean": 0.37}, "hole": {"density_of_states": 0.61, "harmonic_mean": 0.33}}}, "notes_on_the_results": {"notes_with_values_in_HSE06_unless_they_name_another_method": ["In HSE06, DD-r²SCAN and r²SCAN the level stops moving along the line before it reaches the conduction band. An excited state, which an extended curve may follow, or other motions could still take it there, so this doesn't show that electrons are captured slowly.", "In HISS the range of the electron's barrier includes an extension from a point at which two orbitals seem to mix, which tends to be too high."]}, "run_times": ["HSE06 relaxation and search for lower electronic states in our DFT code, 3 runs (216 atoms): 30 to 36 s each on one H100.", "HSE06 in our DFT code: both charges' relaxations, the points of both curves, and the searches for lower electronic states (216 atoms): 240 s on one H100.", "HSE06 relaxation of the perfect supercell, and band edges in the primitive cell, in our DFT code (216 atoms): 13 s on one H100.", "HSE06 electron–phonon couplings with the band edges in our DFT code (216 atoms): 160 s on one H100.", "DD-r²SCAN in our DFT code: both charges' relaxations, the points of both curves, and the searches for lower electronic states (216 atoms): 281 s on one H100.", "DD-r²SCAN relaxation of the perfect supercell, and band edges in the primitive cell, in our DFT code (216 atoms): 15 s on one H100.", "HISS in our DFT code: both charges' relaxations, the points of both curves, and the searches for lower electronic states (216 atoms): 302 s on one H100.", "HISS relaxation of the perfect supercell, and band edges in the primitive cell, in our DFT code (216 atoms): 24 s on one H100.", "r²SCAN in our DFT code: both charges' relaxations, the points of both curves, and the searches for lower electronic states (216 atoms): 1,256 s on 32 vCPUs (Intel Xeon 6975P-C).", "r²SCAN relaxation of the perfect supercell, and band edges in the primitive cell, in our DFT code (216 atoms): 38 s on 32 vCPUs (Intel Xeon)."]}